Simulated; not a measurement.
{"material": "amorphous Hf₈₀Zr₁₃Y₇ oxide", "family": "amorphous high-κ oxides", "design": {"base": "Hf", "second": "Zr", "second_percent": 13, "third": "Y", "third_percent": 7, "fourth": null, "fourth_percent": 0, "nitrogen": 0}, "nominal_atomic_percent": {"Hf": 26.98, "O": 66.27, "Y": 2.36, "Zr": 4.38}, "method": "One cell of this glass, which learned potentials quenched from the melt and DFT then relaxed. One cell's values scatter about the glass's. Springs kept the hot anions from pairing. So fast a quench leaves more disorder than a real glass has, and the composition may really crystallise or unmix. VASP then calculated the cells in r²SCAN+rVV10 at one k-point, without spin. A cell counts as relaxed if no force is over 0.15 eV/Å. A learned potential proposes how the ions follow a strain or a field, and directions in which it slides are pinned. That can leave one cell's modulus a fifth too high. The moduli are Voigt's averages, an upper bound. Neighbours are counted within 1.32 times the cation's usual distance to its three nearest anions, and their means are over the cations. The mean bond length averages each kind of bond's median. The formation energy is from the elements' crystals and molecules, whose runs had their own cutoff and k-meshes, with no correction. The electrons' responses are plain r²SCAN's. The spectrum is of independent electrons on a finer mesh, with the empty bands raised by HSE06's shift. Tauc's line is fitted where α is 30,000 to 200,000 per cm, and no gap is given where it ends well below the cells' lowest transitions. The index is at 633 nm, from ε∞ in a finite field, with that spectrum's dispersion.", "check_against_measurements": {"summary": "Against measurements on dense films and bulk glasses of oxides and oxynitrides, this method's mean error, and its root-mean-square error in a change, were: density 1% low and 5% (45 cases); Young's modulus 18% low and 21% (29 cases); index 1% high and 3% (34 cases); dielectric constant κ 3% low and 37% (76 cases); Tauc gap 13% low and 23% (31 cases, and 1 with no value). Over amorphous materials of all sorts, they were 1% high and 2% for 50 bond lengths, and 1% high and 13% for 53 coordination numbers. No formation energy or thermal conductivity was compared.", "properties": {"density": {"bar": "met", "least_change_taken_as_resolved": "12%"}, "Young's modulus": {"bar": "missed, with an error in a change of 21% (23% among films), against a bar of 11% and 64% for predicting no change", "least_change_taken_as_resolved": "26%"}, "refractive index": {"bar": "missed, with an error in a change of 4.1% among films, against a bar of 3.5% and 19% for predicting no change", "least_change_taken_as_resolved": "7%"}, "dielectric constant κ": {"bar": "missed, with an error in a change of 37% (45% among films), against a bar of 15% and 90% for predicting no change", "least_change_taken_as_resolved": "57%"}, "Tauc gap": {"bar": "missed, with an error in a change of 23%, against a bar of 9% and 39% for predicting no change", "least_change_taken_as_resolved": "26%"}, "mean bond length": {"bar": "missed, with an error in a change of 2.7% among films, against a bar of 2% and 22% for predicting no change", "least_change_taken_as_resolved": "4%"}, "mean coordination number": {"bar": "missed, with an error in a change of 13% (15% among films), against a bar of 10% and 69% for predicting no change", "least_change_taken_as_resolved": "17%"}}}, "atoms_in_the_cell": {"Hf": 26, "O": 66, "Y": 4, "Zr": 4}, "density_g_per_cm3": 8.55, "youngs_modulus_gpa": 133.608, "mean_coordination": 6.353, "mean_bond_length_angstrom": 2.132, "formation_energy_ev_per_atom": -3.727, "static_dielectric_constant": 20.522, "refractive_index": 2.099, "tauc_gap_ev": 5.364, "bulk_modulus_gpa": 134.136, "shear_modulus_gpa": 50.078, "electronic_dielectric_constant": 4.276, "hse06_gap_between_levels_at_gamma_ev": 5.377, "failures": [], "structure_from_the_learned_potential": {"cubic_cell_side_angstrom": 10.8, "positions_angstrom": {"Hf": [[0.101, 4.119, 1.111], [6.116, 2.687, 5.939], [4.603, 7.378, 6.958], [3.176, 5.118, 1.368], [7.945, 7.374, 6.493], [8.974, 8.59, 3.721], [4.47, 2.409, 2.771], [3.595, 4.817, 5.163], [10.247, 9.812, 8.153], [7.918, 3.936, 3.144], [5.691, 7.645, 3.549], [9.19, 1.678, 9.541], [3.649, 10.339, 7.987], [1.079, 10.005, 5.508], [4.313, 10.405, 4.379], [9.511, 6.727, 9.448], [8.997, 4.051, 6.71], [1.732, 1.599, 10.553], [6.348, 5.02, 8.226], [6.522, 6.934, 0.673], [1.997, 7.611, 9.756], [4.049, 9.822, 0.78], [6.308, 3.755, 0.305], [10.033, 9.629, 0.904], [7.27, 0.814, 1.744], [1.508, 0.865, 2.95]], "O": [[5.582, 10.761, 8.219], [10.109, 2.948, 5.438], [5.636, 0.682, 3.111], [10.374, 0.196, 6.546], [7.744, 1.278, 5.762], [9.918, 5.301, 10.691], [8.399, 10.09, 2.491], [2.901, 6.103, 6.986], [0.241, 0.569, 9.224], [6.506, 2.721, 2.113], [10.211, 5.557, 5.985], [3.277, 1.34, 3.985], [6.303, 6.19, 6.571], [8.623, 1.972, 3.06], [1.316, 5.694, 1.947], [7.614, 2.327, 10.637], [2.442, 8.392, 0.78], [4.74, 6.445, 1.901], [5.221, 0.855, 5.86], [4.515, 6.669, 4.899], [1.046, 8.817, 7.225], [7.222, 7.843, 2.264], [2.317, 0.391, 6.829], [2.299, 2.718, 8.824], [3.399, 8.408, 8.597], [5.818, 0.094, 0.506], [4.458, 3.596, 1.096], [3.902, 9.2, 6.199], [6.036, 9.24, 4.782], [0.687, 2.625, 2.623], [7.061, 5.109, 1.733], [10.761, 8.575, 10.038], [4.471, 9.077, 2.706], [9.727, 4.577, 2.792], [3.049, 4.138, 3.269], [5.317, 8.43, 10.748], [7.639, 3.961, 5.121], [4.788, 6.2, 8.602], [5.171, 3.518, 4.373], [8.102, 7.899, 10.424], [7.217, 3.281, 7.577], [1.852, 6.149, 4.641], [8.41, 5.71, 7.927], [8.462, 9.335, 5.612], [0.655, 6.486, 8.581], [10.525, 2.417, 0.032], [4.684, 3.998, 6.871], [0.165, 8.11, 4.881], [9.888, 2.908, 8.09], [6.973, 5.433, 10.104], [10.286, 8.101, 2.194], [6.554, 8.504, 7.487], [0.7, 0.085, 1.164], [1.973, 3.541, 0.507], [8.615, 0.016, 0.094], [7.835, 7.056, 4.507], [9.36, 8.032, 7.789], [2.046, 3.8, 6.008], [2.807, 5.815, 10.2], [0.933, 1.259, 4.865], [10.506, 10.346, 3.805], [2.304, 9.738, 3.878], [5.068, 3.772, 9.41], [8.397, 10.773, 8.31], [3.081, 1.042, 1.464], [3.036, 10.785, 9.908]], "Y": [[0.71, 4.213, 4.196], [1.021, 2.132, 7.008], [6.889, 9.73, 9.703], [1.504, 7.686, 2.991]], "Zr": [[3.364, 4.495, 8.565], [6.805, 10.381, 6.461], [0.908, 6.808, 6.438], [9.517, 1.123, 4.694]]}}, "structure_relaxed_by_dft": {"cubic_cell_side_angstrom": 10.762, "positions_angstrom": {"Hf": [[0.093, 4.094, 1.108], [6.078, 2.667, 5.935], [4.592, 7.368, 6.947], [3.152, 5.102, 1.354], [7.93, 7.323, 6.447], [8.92, 8.535, 3.679], [4.446, 2.4, 2.758], [3.583, 4.803, 5.147], [10.215, 9.766, 8.122], [7.865, 3.929, 3.145], [5.666, 7.597, 3.531], [9.154, 1.675, 9.493], [3.634, 10.327, 7.955], [1.078, 9.966, 5.491], [4.302, 10.37, 4.37], [9.486, 6.694, 9.4], [8.961, 4.023, 6.688], [1.72, 1.592, 10.507], [6.319, 5.001, 8.192], [6.524, 6.921, 0.665], [2.001, 7.607, 9.709], [4.035, 9.798, 0.787], [6.276, 3.746, 0.296], [9.977, 9.58, 0.898], [7.255, 0.828, 1.733], [1.493, 0.843, 2.931]], "O": [[5.569, 10.728, 8.198], [10.075, 2.932, 5.416], [5.636, 0.684, 3.118], [10.322, 0.175, 6.506], [7.714, 1.268, 5.74], [9.864, 5.258, 10.634], [8.376, 10.068, 2.483], [2.892, 6.083, 6.975], [0.25, 0.573, 9.164], [6.468, 2.72, 2.101], [10.135, 5.552, 5.963], [3.26, 1.33, 3.968], [6.273, 6.166, 6.534], [8.586, 1.977, 3.038], [1.292, 5.664, 1.953], [7.608, 2.34, 10.607], [2.432, 8.354, 0.782], [4.723, 6.434, 1.896], [5.191, 0.841, 5.86], [4.48, 6.651, 4.884], [1.082, 8.794, 7.229], [7.212, 7.852, 2.255], [2.306, 0.399, 6.781], [2.296, 2.693, 8.788], [3.423, 8.392, 8.571], [5.788, 0.121, 0.505], [4.437, 3.596, 1.098], [3.887, 9.18, 6.183], [6.011, 9.176, 4.782], [0.697, 2.616, 2.599], [7.017, 5.111, 1.741], [10.726, 8.546, 9.99], [4.456, 9.055, 2.697], [9.675, 4.551, 2.782], [3.034, 4.127, 3.26], [5.31, 8.41, 10.72], [7.596, 3.946, 5.12], [4.776, 6.188, 8.586], [5.156, 3.502, 4.36], [8.108, 7.889, 10.395], [7.196, 3.246, 7.568], [1.842, 6.131, 4.636], [8.363, 5.685, 7.905], [8.43, 9.27, 5.577], [0.665, 6.44, 8.562], [10.487, 2.394, 0.034], [4.67, 3.985, 6.849], [0.158, 8.089, 4.879], [9.873, 2.916, 8.074], [6.951, 5.423, 10.071], [10.25, 8.057, 2.18], [6.556, 8.458, 7.489], [0.691, 0.07, 1.143], [1.968, 3.54, 0.488], [8.58, 0.027, 0.091], [7.79, 6.985, 4.462], [9.384, 7.966, 7.711], [2.029, 3.802, 6.006], [2.802, 5.811, 10.161], [0.922, 1.249, 4.839], [10.479, 10.302, 3.767], [2.301, 9.702, 3.863], [5.041, 3.757, 9.377], [8.371, 10.724, 8.272], [3.074, 1.042, 1.451], [3.008, 10.729, 9.871]], "Y": [[0.706, 4.206, 4.17], [1.009, 2.122, 6.985], [6.859, 9.704, 9.676], [1.508, 7.664, 2.983]], "Zr": [[3.329, 4.486, 8.533], [6.791, 10.328, 6.451], [0.886, 6.784, 6.43], [9.486, 1.108, 4.666]]}}, "run_times": ["melt and quench on the learned potential PET-MAD-S 1.6 (with VASP's single points, to correct its pressure), 6 runs (98 to 101 atoms): 5,396 to 7,397 s each on 4 vCPUs (AMD EPYC).", "r²SCAN+rVV10 relaxation in VASP, 6 runs (98 to 101 atoms): 224 to 477 s each on 16 vCPUs (AMD EPYC, Intel Xeon).", "r²SCAN response to a field in VASP, 4 runs (98 to 101 atoms): 1,582 to 1,911 s each on 16 vCPUs (AMD EPYC).", "r²SCAN+rVV10 force constants in VASP, 4 runs (98 to 101 atoms): 345 to 768 s each on 16 vCPUs (AMD EPYC, Intel Xeon).", "r²SCAN+rVV10 elastic constants in VASP, 6 runs (98 to 101 atoms): 541 to 1,653 s each on 16 vCPUs (AMD EPYC, Intel Xeon).", "HSE06 levels in VASP, 4 runs (98 to 101 atoms): 178 to 426 s each on 16 vCPUs (AMD EPYC).", "r²SCAN optical spectrum in VASP, 4 runs (98 to 101 atoms): 562 to 994 s each on 16 vCPUs (AMD EPYC)."]}